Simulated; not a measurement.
{"formula": "Fe3RhO", "space_group": "Pm-3m", "property": "magnetocrystalline anisotropy and orbital moments", "method": {"name": "r²SCAN with spin–orbit coupling, by second variation with a local stand-in for r²SCAN's exchange–correlation kernel in the spins' response", "program": "dft", "known_error": "We haven't tested its orbital moments against measurements."}, "notes": ["Orbital moments are means over a site's atoms, within atomic spheres, in second variation, and positive where parallel to the atom's spin.", "The finest k-mesh has 686 points, with 45 empty bands and a smearing of 0.1 eV.", "The remaining notes are on the crystal's structure and ground state.", "r²SCAN can give a metal moments that are too large, or that the real one lacks, and can choose the wrong order."], "caution": "The crystal's structure or ground state is in some doubt; see the notes after the results.", "structure": {"cell": {"a": 3.88}, "sites": [["Fe", "3c", 0, 0.5, 0.5], ["Rh", "1a", 0, 0, 0], ["O", "1b", 0.5, 0.5, 0.5]], "relaxed_in": "r²SCAN", "starting_structure": "a calculated one from the Alexandria database"}, "values": {"anisotropy_constant_MJ_per_m3": null, "spin_magnetisation_T": 1.92, "orbital_moments_μB": {"spins along a": {"Fe": 0.063, "Rh": 0.072}}}, "ground_state": {"method": "r²SCAN", "program": "dft", "energy_above_hull_meV_per_atom": 392, "magnetic_order": "ferromagnetic"}, "notes_on_the_results": {"notes": ["Spin–orbit coupling is added to the collinear state by second variation. In r²SCAN the spin moments within atomic spheres are Fe 2.83, Rh 0.90, O 0.09 μB.", "The crystal and its order are cubic, so to second order in the coupling no direction is favoured. The fourth-order constant that is left isn't calculated. In a metal it is usually some hundredths of a MJ/m³, but can be much more where an atom has a large orbital moment.", "The remaining notes are on the crystal's structure and ground state.", "The ground state leaves out spin–orbit coupling, which is strong on Rh, and can change or remove the moments, and with them the order and any gap."]}, "run_times": {"this_property": ["r²SCAN single point with force-theorem magnetic anisotropy (5 atoms, 686 k-points, spin-polarised): 17 s on 4 vCPUs (AMD EPYC)."]}}